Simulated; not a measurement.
{"formula": "Li2ZnGe", "space_group": "F-43m", "property": "the gap in a hybrid that is tuned to an exact condition in this crystal", "method": {"name": "an optimally tuned hybrid, starting from the crystal as relaxed in r²SCAN", "program": "Our DFT code; Quantum ESPRESSO 7.5 and the patched development version 8.0dev_s227 for the tuning; Wannier90 4.0.3", "run_in": "an optimally tuned hybrid with spin–orbit coupling", "in_general": "It is a PBE-based variant of Wing et al.'s hybrid (arXiv:2012.03278). Exact exchange has a share 1/ε∞ at long range. At short range it is tuned until removing an electron from a valence Wannier function costs its level's depth. Elements beyond Ni bring spin–orbit coupling. On 16 simple solids' measured cells, ours missed measured gaps by 0.13 eV on average, 0.4 at worst, allowing for omitted zero-point motion. Quantum ESPRESSO gives the energies, Wannier90 the function, pydefect the images' term and our DFT code the bands. Our own scripts find the share and the function's level and spread, and take spin–orbit coupling and off-mesh edges from a simpler hybrid.", "caveats": ["With r²SCAN's permittivity in place of a hybrid's, this version's gaps lay 0.1 eV under the published method's on average in 16 solids, and 0.3 eV under at most."]}, "notes": ["The crystal as relaxed in r²SCAN was calculated, with no atom moved, in a hybrid based on PBE whose share of exact exchange changes smoothly with the distance between electrons, from one value to another, and is half-way at 1.3 Å. That distance, set by a range parameter of 0.2 per bohr, is held fixed. Quantum ESPRESSO and Wannier90 tuned the share, and our DFT code gave the bands.", "The share at short range was tuned on a Wannier function of the topmost isolated valence bands (3 per formula unit), the one whose mean level was highest in a first trial. Its centre is at Ge, and its spread is 5.42 Å²."], "values": {"band_gap_by_the_optimally_tuned_hybrid_in_eV": 0.18, "excess_of_the_least_direct_gap_over_the_band_gap_by_the_optimally_tuned_hybrid_in_eV": 0.76, "tuned_share_of_exact_exchange_at_short_range_in_%": 16.2, "spread_of_the_Wannier_function_that_it's_tuned_on_in_Å²": 5.42}, "structure": {"cell": {"a": 6.099}, "sites": [["Li", "4a", 0, 0, 0], ["Li", "4c", 0.25, 0.25, 0.25], ["Zn", "4b", 0.5, 0.5, 0.5], ["Ge", "4d", 0.75, 0.75, 0.75]], "relaxed_in": "r²SCAN", "starting_structure": "a measured one from the Crystallography Open Database"}, "notes_on_the_results": {"notes": ["At long range the share is 4.6%, the inverse of the electronic permittivity, which by perturbation theory in r²SCAN is 21.7.", "In exact theory, taking an electron out of the highest filled level costs just that level's depth. A solid's bands are too spread out to show whether a hybrid obeys this, so it is asked of the function. In a cell of 52 atoms, with 0.11 eV added for the hole's periodic images, taking the electron out cost 0.01 eV less than the depth at a share of 17%, and 0.06 eV less than the depth at a share of 22%. A straight line through those gives the tuned share, 16.2%. An error of a tenth in the images' term would move that by 1.1 points.", "Band gap in the tuned hybrid, with spin–orbit coupling: 0.18 eV, indirect, from Γ to X. The least direct gap is 0.94 eV, at Γ. Without the coupling the band gap is 0.25 eV."]}, "run_times": {"this_calculation": ["Our DFT code, r²SCAN DFPT permittivity and Born charges with their ground state (4 atoms, 7×7×7 k-mesh, 11×11×11 k-mesh for the density and further k-points of its own for the field's response): 15 s on 4 vCPUs (AMD EPYC).", "pydefect, image-charge correction: 2 s on 4 vCPUs (AMD EPYC).", "Our DFT code, PBE-based global hybrid single point (4 atoms, 7×7×7 k-mesh): 5 s on 16 vCPUs (AMD EPYC).", "Our DFT code, PBE-based global hybrid single point with band energies (4 atoms, 7×7×7 k-mesh, bands at 3 k-points): 11 s on 16 vCPUs (AMD EPYC).", "Our DFT code, range-separated hybrid single point (4 atoms, 7×7×7 k-mesh): 13 s on 16 vCPUs (Intel Xeon).", "Our DFT code, r²SCAN+SOC single point with band energies (4 atoms, 6×6×6 k-mesh, with a search for the band edges over many further k-points): 4 s on 4 vCPUs (AMD EPYC).", "Our DFT code, PBE-based global hybrid+SOC single point (4 atoms, 7×7×7 k-mesh): 51 s on 16 vCPUs (Intel Xeon).", "Our DFT code, PBE-based global hybrid+SOC single point with band energies (4 atoms, 7×7×7 k-mesh, bands at 1 k-point): 61 s on 16 vCPUs (Intel Xeon)."]}}